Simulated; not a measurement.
{"formula": "Nb2Mn5AlB2", "space_group": "P4/mbm", "property": "electric field gradients and quadrupole couplings", "method": {"name": "r²SCAN", "program": "dft", "known_error": "In our tests on 74 crystals, none a known magnet or with a U, 83 quadrupole couplings lay typically 10% from the measured ones, but small ones can be far off, and in four salts with nearly degenerate d orbitals Fe's Mössbauer splittings were mostly 1.6 to 3 times too large."}, "notes": ["The gradients are for atoms at rest. Vzz is the tensor's principal value of largest size. A coupling is the size of eQVzz/h, for the isotope's tabulated quadrupole moment Q (Stone, IAEA, INDC(NDS)-0833, 2021). A site's number counts its element's sites in the structure's order.", "The gradients are those of the magnetic state, whose order, uneven filling of the orbitals or slight distortion can give a site a gradient or an asymmetry that the structure's symmetry forbids. Where it makes a site's atoms differ, the largest is given. An NQR line leaves out the hyperfine field of that order, which would split it.", "The remaining notes are on the crystal's structure and ground state.", "r²SCAN can give a metal moments that are too large, or that the real one lacks, and can choose the wrong order."], "caution": "The crystal's structure or ground state is in some doubt; see the notes after the results.", "values": {"sites": {"Nb": {"Vzz_1e21_V_per_m2": 3.52, "asymmetry": 0.0, "isotope": "93Nb", "quadrupole_coupling_size_MHz": 27.2, "highest_NQR_line_MHz": 4.53}, "Mn1": {"Vzz_1e21_V_per_m2": 6.21, "asymmetry": 0.57, "isotope": "55Mn", "quadrupole_coupling_size_MHz": 49.5, "highest_NQR_line_MHz": 14.1}, "Mn2": {"Vzz_1e21_V_per_m2": 3.11, "asymmetry": 0.39, "isotope": "55Mn", "quadrupole_coupling_size_MHz": 24.9, "highest_NQR_line_MHz": 7.25}, "Al": {"Vzz_1e21_V_per_m2": 0.35, "asymmetry": 0.0, "Vzz_axis": "along c", "isotope": "27Al", "quadrupole_coupling_size_MHz": 1.26, "highest_NQR_line_MHz": 0.377}, "B": {"Vzz_1e21_V_per_m2": -0.52, "asymmetry": 0.06, "isotope": "11B", "quadrupole_coupling_size_MHz": 0.514, "highest_NQR_line_MHz": 0.257}}}, "structure": {"cell": {"a": 8.629, "c": 3.17}, "sites": [["Nb", "4g", 0.1754, 0.6754, 0], ["Mn", "2c", 0, 0.5, 0.5], ["Mn", "8j", 0.068, 0.222, 0.5], ["Al", "2a", 0, 0, 0], ["B", "4g", 0.3811, 0.8811, 0]], "relaxed_in": "r²SCAN", "starting_structure": "a calculated one from the Alexandria database"}, "ground_state": {"method": "r²SCAN", "program": "dft", "energy_above_hull_meV_per_atom": 101, "magnetic_order": "ferrimagnetic", "kind_of_order_is_decided_in_this_method": false}, "notes_on_the_results": {"notes": ["By Löwdin's projections, Al's p orbital along the axis of Vzz holds 0.83 electrons, and the two across it 0.90 each on average. These counts move charge from anions to cations, so they compare only between sites with like neighbours, and to about 0.03 electron. In our tests an imbalance of under 0.2 electron followed the gradient poorly.", "At Nb, Mn1, Mn2 and B, a coarser mesh of k-points may change the gradient by up to a quarter, or by 0.04 × 10²¹ V/m² where it is small.", "The remaining notes are on the crystal's structure and ground state.", "The magnetic order is undecided, since the lowest states are too close to rank with confidence."]}, "run_times": {"this_property": ["r²SCAN single point with electric field gradients, 2 runs (20 atoms, spin-polarised): 61 s (352 k-points) and 1.9 min (792 k-points) on 16 vCPUs (Intel Xeon).", "r²SCAN single point (20 atoms, 352 k-points, spin-polarised): 1.8 min on 16 vCPUs (Intel Xeon).", "Together these used 74 vCPU-minutes."]}}